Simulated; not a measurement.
{"formula": "PbScO(AsO4)", "space_group": "C2/c", "property": "refractive index and optical absorption", "method": {"name": "r²SCAN by independent particles, moved to HSE06's gap, without excitons, local fields, phonons or spin–orbit coupling", "program": "dft", "known_error": "In our tests on 54 crystals with direct gaps over 1.2 eV, it missed the refractive index measured below the gap by 3% on average, while Abbe numbers were about a quarter too high, and absorption near the edge was often only half the measured."}, "notes": ["If p, d or f levels of Pb form a band edge, spin–orbit coupling mixes them, which can brighten a weak or forbidden transition, though not one that parity forbids, and can shrink the spread between polarisations.", "The onsets share the error of HSE06's gap. In our tests on 56 compounds of Tl, Pb or Bi, HSE06 without spin–orbit coupling missed the measured gap by 0.5 eV on average, and was usually too wide.", "Coordinates of k are in the reciprocal axes of the conventional cell.", "The remaining notes are on the crystal's structure and ground state.", "The gap in r²SCAN is typically 20 to 30% too narrow, by our tests.", "With spin–orbit coupling a gap in r²SCAN is usually too narrow, so it needn't be nearer the real one than the gap without."], "caution": "Some of these results are doubtful; see the notes after them.", "values": {"refractive_index_at_long_wavelengths": 1.99, "electronic_permittivity": 3.96, "refractive_index_at_589_nm": 2.04, "refractive_index_at_589_nm_by_polarisation": {"nearly perpendicular to the bc plane": 1.99, "along b": 2.06, "at 8° from c": 2.06}, "birefringence_at_long_wavelengths": 0.067, "birefringence_at_589_nm": 0.072, "abbe_number": 31, "onset_of_direct_absorption_at_1_per_μm_eV": 4.85, "onset_above_band_gap_eV": 0.27, "onset_of_direct_absorption_at_10_per_μm_eV": 5.1, "direct_absorption_at_589_nm_per_μm": 0, "efficiency_of_an_ideal_solar_cell_0.5_μm_thick_by_direct_absorption_percent": 0.0}, "structure": {"cell": {"a": 7.03, "b": 9.481, "c": 7.408, "beta": 114.04}, "sites": [["Pb", "4e", 0, 0.3111, 0.25], ["Sc", "4a", 0, 0, 0], ["As", "4e", 0, 0.682, 0.25], ["O", "4e", 0, 0.0772, 0.25], ["O", "8f", 0.1001, 0.2131, 0.6215], ["O", "8f", 0.1858, 0.4187, 0.9167]], "relaxed_in": "r²SCAN", "starting_structure": "a calculated one from the Alexandria database"}, "ground_state": {"method": "r²SCAN", "program": "dft", "energy_above_hull_meV_per_atom": 10, "magnetic_order": "none"}, "notes_on_the_results": {"notes": ["Every transition is moved up by 0.84 eV, which makes the least direct gap 4.78 eV, as in HSE06. The band gap in HSE06 is 4.58 eV, and without phonons nothing is absorbed between the two.", "The transition across r²SCAN's least direct gap, at a point near k = (0.29, 0, −0.33), is weak: its Kane energy 2|p|²/m is 0.26 eV, as a mean over polarisations. The first transition at that point whose mean Kane energy is 1 eV or more lies 1.63 eV higher.", "Some polarisation reaches 1 per μm at 4.80 eV, and at 5.10 eV all of them do, a spread of 0.30 eV. The first polarisation lies along b and the last at 10° from c, 90° apart.", "Up to 12 eV, the mean ε₂, smoothed by 0.1 eV, has peaks of 6.4 at 6.7 eV, 6.0 at 7.3 eV and 5.6 at 8.4 eV.", "Spin–orbit coupling, which is left out, narrows the least direct gap by 0.22 eV, and may move the onsets by as much."]}, "run_times": {"this_property": ["HSE06 single point with band energies (16 atoms, 24 k-points, bands at 4 k-points): 25 s on 16 vCPUs (Intel Xeon).", "r²SCAN single point with independent-particle optics (16 atoms, 84 k-points, 129 bands, k·p interpolation between the k-points): 99 s on 4 vCPUs (Intel Xeon).", "r²SCAN single point with independent-particle optics (16 atoms, 84 k-points, 1 k-point for the optics, 39 empty bands): 56 s on 4 vCPUs (Intel Xeon).", "Together these used 17 vCPU-minutes."]}}